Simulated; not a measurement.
{"title": "On bare monoclinic ZrO₂(-111), one Zr atom takes 2 CF₃COO", "sort": "removal by an acid", "process": "A model of a step in thermal atomic layer etching. Materials and reagents are varied systematically, so this pair needn't be a known or workable etch.", "surface": "bare monoclinic ZrO₂(-111). The reacting atom is one of the top Zr atoms, chosen for its low coordination. It starts with 6 O as neighbours.", "notation": "Each energy is that of its equation's right side less the left, so it's negative where energy is released. What isn't in square brackets is a gas.", "series": [{"series": "On oxides, a metal atom takes 2 CF₃COO", "what_changes": "the surface", "here": "bare monoclinic ZrO₂(-111)"}, {"series": "On bare monoclinic ZrO₂(-111), one Zr atom takes 2 of an anionic ligand", "what_changes": "the ligand", "here": "CF₃COO"}, {"series": "On bare monoclinic ZrO₂(-111), one Zr atom takes one CF₃COO after another", "what_changes": "their number", "here": 2}], "method": {"slab": "The slab was cut from the bulk crystal, with 3 trilayers, of which the lowest is held. Its back is bare and relaxed. For this record DFT relaxed all but the 36 held atoms of the slab's 108 (Zr₃₆O₇₂), in a periodic cell of 11.97 by 12.18 Å at 114° (1.33 nm²) that is 27.5 Å high.", "dft": "Plane-wave PAW DFT in our DFT code, with a cutoff of 570 eV (around which the plane waves fade out), the Γ point alone, Gaussian smearing of 0.02 eV and a dipole correction. Each gas is one molecule in a box, at the same cutoff. Structures were converged on r²SCAN+rVV10's own forces, to 0.03 eV/Å unless a doubt says otherwise, by our optimiser, in which a learned potential only chooses the next point. Each energy is then a single point with a search for lower electronic states, magnetic ones included. The values in HSE06-D3(BJ), rev-vdW-DF2, RPBE and ωB97M-V are such single points on r²SCAN+rVV10's structures, and not those methods' own minima or saddles. RPBE has no dispersion term, so can put a state that dispersion binds, as it does a large adsorbed molecule, far too high.", "search": "Each changed surface was searched with the potential PET-MAD-S 1.6, learned from r²SCAN without spin, with D3(BJ) added, in 432 to 912 relaxations from random starts, short hot dynamics, ligands placed anew, hops of anions and hops of protons. Only forms in which every ligand is whole and bonded to the reacting atom, and no other metal atom has moved by over 1.6 Å, were counted. Those counts include a deeper search, from new starts and with more moves of anions, for the surface with 1 CF₃COO on its Zr atom and 1 H on its O atoms and the surface with 2 CF₃COO on its Zr atom and 2 H on its O atoms. Molecules' shapes and spins were searched with the learned potential OrbMol-v2. DFT relaxed the lowest one or few of each, and its own lowest is given. A lower form may exist."}, "known_errors": ["This sort missed our check against whether acetylacetone etches oxide powders continuously, a little or not at all, which tests only an order. Over 9 cases, the energy of an atom's whole removal from one flat face in r²SCAN+rVV10 put 7 of 20 like pairs (35%) in the measured order, where the mark was 75% and chance gives 50%. So these energies alone don't tell which oxides an acid etches. No other acid was tested. Split afterwards, 4 of 6 pairs of one valence were right, but only 3 of the other 14. The likely reason is that these energies lack the entropy of the gas that is used up, and so favour a metal that takes more ligands.", "A search with twice the effort and another seed led DFT to a form of one of the changed surfaces over 0.1 eV lower in 11 of 46 repeated cases (by up to 1.33 eV). Those repeats were made without any deeper search. On halides, slabs with 1.5 to 2.1 times the atoms changed 12 cases' energies by 0.076 eV on average (2.1% of their mean size), and by at most 0.22. VASP, on the same structures and where it found the same total moments, changed 26 cases' energies by 0.035 eV on average (1.3% of their mean size), and by at most 0.18. A finer k-mesh changed 24 cases' energies by 0.007 eV on average (0.2% of their mean size), and by at most 0.08.", "With two or more ligands on the atom, one search alone can miss a far lower form. ", "Molecules and crystals passed our check of the changes between like cases, against measured or tabulated enthalpies, which include the vibrations that these energies lack. r²SCAN+rVV10's mean errors, with their shares of the enthalpies' mean size, were 0.17 eV (5%) for 19 sublimations of halides, 0.10 eV (9%) for 13 gaseous dimers and adducts, 0.31 eV (33%) for 9 gas reactions that each exchange two to four F for Cl (half of it from InF₃ alone) and 0.33 eV (35%) for 4 reactions that form gaseous acetylacetonates. In the first two groups its values mostly lie above the enthalpies. On r²SCAN+rVV10's structures the four shares were 4, 8, 50 and 52% in HSE06-D3(BJ); 11, 10, 39 and 46% in rev-vdW-DF2; 43, 42, 41 and 53% in RPBE; 4, 5, 35 and 24% in ωB97M-V.", "Energies are electronic ones, extrapolated to no smearing, with no zero-point, thermal or entropy terms and no spin–orbit coupling. They hold for this slab and coverage, and the slab's size wasn't varied for this case.", "These are differences between minima. No barrier was calculated, nor any decomposition of the ligands, and each gas is the one written molecule, though some would condense or form larger ones."], "values": [{"quantity": "energy to take up the last ligand from its acid", "definition": "[the surface with 1 CF₃COO on its Zr atom and 1 H on its O atoms] + CF₃COOH → [the surface with 2 CF₃COO on its Zr atom and 2 H on its O atoms]", "eV": {"r²SCAN+rVV10": -2.23, "HSE06-D3(BJ)": -2.04, "rev-vdW-DF2": -1.85, "RPBE": -0.53, "ωB97M-V": -2.35}, "agreement": "The 4 methods with dispersion agree on the sign, and span 0.50 eV, or 22% of r²SCAN+rVV10's value. RPBE, without dispersion, has the same sign as r²SCAN+rVV10."}], "notes": ["In the search for the surface with 2 CF₃COO on its Zr atom and 2 H on its O atoms, the learned potential met a form 0.65 eV below its own lowest, in which a ligand was no longer bonded to the reacting atom, and which DFT didn't calculate. That form was passed over, so the state may be metastable.", "With 2 CF₃COO, 1 of the surface's own O has changed site. That state's energy includes this, on which the methods can differ much."], "states": {"about": "All of these are r²SCAN+rVV10's, unless a key names another method. An atom's number is its place in the cell, and a bonded neighbour is any atom within about 1.3 times the sum of the covalent radii. A slab's gap and edges are those of the whole thin slab at its k-points, surface states and underside included, so they aren't the material's own. The dipole is the whole cell's, and is positive where its positive end is on top. Numbers differ from state to state. Positions are those of the reacting atom, its ligands and their bonded neighbours, or of the atoms around a vacancy, with the vacuum along +z.", "each": [{"state": "the starting surface", "formula": "Zr₃₆O₇₂", "bonded_neighbours_Å": {"Zr99": "O106 1.98, O75 2.00, O96 2.13, O78 2.26, O105 2.27, O102 2.28"}, "bonds_that_tie_it_to_the_surface_Å": {"Zr99": [1.98, 2.0, 2.13, 2.26, 2.27, 2.28]}, "bader_charges_e": {"Zr99": 2.65}, "gap_eV": {"r²SCAN+rVV10": 4.17, "HSE06-D3(BJ)": 5.26}, "band_edges_from_the_vacuum_eV": {"r²SCAN+rVV10": {"highest_filled": -6.88, "lowest_empty": -2.71}, "HSE06-D3(BJ)": {"highest_filled": -7.57, "lowest_empty": -2.31}}, "dipole_e_Å": 0.0, "positions_Å": "O75 -0.26 2.79 12.31; O78 -3.07 3.64 12.66; O96 0.11 5.24 13.88; Zr99 -1.19 3.55 13.91; O102 -2.42 1.66 14.27; O105 -2.34 5.45 14.36; O106 0.34 2.67 14.81"}, {"state": "the surface with 1 CF₃COO on its Zr atom and 1 H on its O atoms", "formula": "Zr₃₆C₂HO₇₄F₃", "other_starts_relaxed_by_dft_lie_higher_by_eV": [0.15, 0.46], "bonded_neighbours_Å": {"Zr99": "O75 2.08, O96 2.10, O78 2.15, O106 2.19, O105 2.21, O115 2.24, O102 2.28", "H116": "O106 0.96"}, "bonds_that_tie_it_to_the_surface_Å": {"Zr99": [2.08, 2.1, 2.15, 2.19, 2.21, 2.28]}, "ligands'_bonds_to_metal_atoms_Å": ["CF₃COO: O109–Zr89 2.24, O115–Zr99 2.24"], "rise_from_its_starting_place_Å": 0.04, "bader_charges_e": {"Zr99": 2.72, "O109": -1.28, "O115": -1.25, "sum over the ligands": -0.78}, "gap_eV": {"r²SCAN+rVV10": 4.16, "HSE06-D3(BJ)": 5.25}, "dipole_e_Å": -0.13}, {"state": "the surface with 2 CF₃COO on its Zr atom and 2 H on its O atoms", "formula": "Zr₃₆C₄H₂O₇₆F₆", "other_starts_relaxed_by_dft_lie_higher_by_eV": [0.14, 0.39, 0.42, 0.42, 0.45], "bonded_neighbours_Å": {"Zr99": "O75 2.06, O96 2.09, O78 2.10, O105 2.20, O115 2.23, O102 2.24, O118 2.38", "H116": "O108 0.96", "H117": "O106 0.96"}, "bonds_that_tie_it_to_the_surface_Å": {"Zr99": [2.06, 2.09, 2.1, 2.2, 2.24]}, "ligands'_bonds_to_metal_atoms_Å": ["CF₃COO: O109–Zr89 2.28, O115–Zr99 2.23", "CF₃COO: O118–Zr82 2.30, O118–Zr99 2.38, O124–Zr88 2.37"], "rise_from_its_starting_place_Å": -0.02, "bader_charges_e": {"Zr99": 2.71, "O109": -1.28, "O115": -1.24, "O118": -1.3, "O124": -1.24, "sum over the ligands": -1.59}, "gap_eV": {"r²SCAN+rVV10": 4.01, "HSE06-D3(BJ)": 5.14}, "band_edges_from_the_vacuum_eV": {"r²SCAN+rVV10": {"highest_filled": -6.95, "lowest_empty": -2.95}, "HSE06-D3(BJ)": {"highest_filled": -7.65, "lowest_empty": -2.51}}, "dipole_e_Å": -0.05, "positions_Å": "O75 -0.20 2.72 12.41; O78 -3.00 3.68 12.66; Zr82 1.59 1.75 13.19; Zr88 2.05 5.78 13.58; Zr89 -4.25 2.07 13.48; O96 0.05 5.25 13.86; Zr99 -1.30 3.65 13.89; O102 -2.22 1.62 14.11; O105 -2.39 5.52 14.27; O106 2.75 7.25 15.02; O108 -5.30 6.34 14.92; O109 -4.02 3.07 15.52; C110 -3.07 3.33 16.31; C111 -3.50 3.45 17.79; F112 -4.11 2.33 18.20; F113 -2.48 3.69 18.60; F114 -4.38 4.46 17.91; O115 -1.87 3.52 16.05; H116 -5.47 5.66 15.58; H117 2.55 7.20 15.96; O118 0.64 2.81 14.99; C119 1.41 3.45 15.78; C120 1.64 2.77 17.16; F121 1.58 1.44 17.05; F122 0.68 3.17 18.01; F123 2.83 3.10 17.67; O124 1.98 4.52 15.59"}, {"state": "CF₃COOH", "formula": "C₂HO₂F₃", "bonded_neighbours_Å": {"H1": "O2 0.97"}, "bader_charges_e": {"H1": 0.61, "O8": -1.18}}]}, "run_times": ["r²SCAN+rVV10 relaxation in our DFT code, with the learned potential PET-MAD choosing the steps, 10 runs (108 to 124 atoms): 32 to 288 s each on 16 vCPUs (AMD EPYC, Intel Xeon).", "r²SCAN+rVV10 single point in our DFT code, with a search for lower electronic states, 10 runs (108 to 124 atoms): 66 to 258 s each on 16 vCPUs (AMD EPYC, Intel Xeon).", "search for low forms with the learned potential PET-MAD and D3(BJ), 5 runs (111 to 124 atoms): 1,434 to 7,319 s each on 16 vCPUs (AMD EPYC, Intel Xeon).", "search for low forms with the learned potential PET-MAD and D3(BJ), 2 runs (108 to 111 atoms): 1,792 to 2,085 s each on 32 vCPUs (AMD EPYC, Intel Xeon).", "rev-vdW-DF2 single point in our DFT code, with a search for lower electronic states, 3 runs (108 to 124 atoms): 32 to 124 s each on 16 vCPUs (AMD EPYC, Intel Xeon).", "RPBE single point in our DFT code, with a search for lower electronic states, 3 runs (108 to 124 atoms): 24 to 77 s each on 16 vCPUs (AMD EPYC, Intel Xeon).", "HSE06-D3(BJ) single point in our DFT code, with a search for lower electronic states (108 atoms): 20 s on one H200.", "ωB97M-V single point in our DFT code, with a search for lower electronic states (108 atoms): 36 s on one H200.", "HSE06-D3(BJ) single point in our DFT code, with a search for lower electronic states, 2 runs (116 to 124 atoms): 512 to 1,183 s each on 16 vCPUs (Intel Xeon).", "ωB97M-V single point in our DFT code, with a search for lower electronic states, 2 runs (116 to 124 atoms): 2,463 to 8,225 s each on 16 vCPUs (Intel Xeon, Intel Xeon 6975P-C).", "search for a molecule's low forms with the learned potential OrbMol-v2 (8 atoms): 22 s on 8 vCPUs (AMD EPYC).", "r²SCAN+rVV10 relaxation of a molecule in our DFT code, with the learned potential OrbMol-v2 choosing the steps (8 atoms): 20 s on 16 vCPUs (AMD EPYC).", "r²SCAN+rVV10 single point of a molecule in our DFT code, with a search for lower electronic states (8 atoms): 38 s on 8 vCPUs (AMD EPYC).", "rev-vdW-DF2 single point of a molecule in our DFT code, with a search for lower electronic states (8 atoms): 27 s on 8 vCPUs (AMD EPYC).", "RPBE single point of a molecule in our DFT code, with a search for lower electronic states (8 atoms): 14 s on 8 vCPUs (AMD EPYC).", "HSE06-D3(BJ) single point of a molecule in our DFT code, with a search for lower electronic states (8 atoms): 15 s on one H200.", "ωB97M-V single point of a molecule in our DFT code, with a search for lower electronic states (8 atoms): 19 s on one H200."]}